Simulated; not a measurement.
{"formula": "Ir3Si5", "space_group": "P2_1/c", "property": "vacancy", "of": {"defect": "Ir vacancy", "site": ["Ir", "4e", 0.0491, 0.2475, 0.2557], "charge": 0}, "method": {"name": "r²SCAN supercell, relaxed in a fixed cell", "program": "dft", "known_error": "In 25 pure metals the vacancy's energy was 0.3 eV from the measured one on average and up to 1.1 eV off, and five vacancies other than O's in compounds with a gap were 0.2 to 1.1 eV too low; no alloy or metallic compound was checked, and of magnetic compounds only two oxides, whose O vacancies were 0.3 and 0.9 eV too high."}, "notes": ["It is in a supercell of 128 atoms that repeats every 11.6 Å.", "In the compound the chemical potential of Ir is at most its element's, and wherever it is lower, the vacancy costs less by as much.", "This functional tends to spread holes that may really be localised, with a distortion and a deep level, and no starting structure was made to localise a single one.", "Only the neutral defect was calculated, though in a crystal with a gap a charged one may cost less.", "An element's sites are numbered in the order in which the structure lists them.", "The values leave out spin–orbit coupling.", "The remaining notes are on the crystal's structure and ground state.", "In an intermetallic compound, boride, carbide or silicide of a transition metal, the gap in r²SCAN can be too wide as well as too narrow."], "values": {"formation_energy_with_its_atom_put_in_its_element_eV": 4.16, "the_same_with_no_atom_moved_eV": 5.2, "element_as": "fcc Ir (space group Fm-3m)", "change_of_net_moment_muB": null}, "structure": {"cell": {"a": 6.427, "b": 14.223, "c": 11.563, "beta": 116.51}, "sites": [["Ir", "4e", 0.0491, 0.2475, 0.2557], ["Ir", "4e", 0.0801, 0.5432, 0.2725], ["Ir", "4e", 0.2332, 0.6642, 0.9941], ["Ir", "4e", 0.236, 0.6662, 0.6329], ["Ir", "4e", 0.4283, 0.0983, 0.1111], ["Ir", "4e", 0.4324, 0.0933, 0.6033], ["Si", "4e", 0.0482, 0.1495, 0.0912], ["Si", "4e", 0.0732, 0.1573, 0.4316], ["Si", "4e", 0.1339, 0.1094, 0.6716], ["Si", "4e", 0.1387, 0.1133, 0.8912], ["Si", "4e", 0.2569, 0.5105, 0.924], ["Si", "4e", 0.2587, 0.5123, 0.7052], ["Si", "4e", 0.328, 0.5566, 0.165], ["Si", "4e", 0.3507, 0.5627, 0.5086], ["Si", "4e", 0.3827, 0.7482, 0.8562], ["Si", "4e", 0.4473, 0.2197, 0.3066]], "relaxed_in": "r²SCAN", "starting_structure": "a calculated one from the Materials Project"}, "ground_state": {"method": "r²SCAN", "program": "dft", "energy_above_hull_meV_per_atom": 0, "magnetic_order": "none"}, "notes_on_the_results": {"notes": ["Of the sites that DFT relaxed, the cheapest is Ir1.", "Relaxing moves the nearest atoms: 6 Si by between 0.57 Å inwards and 0.11 Å outwards. The distances that shorten by 0.4 Å or more, to under 3.6 Å, are 1 Ir–Si from 3.08 to 2.68 Å, 1 Si–Si from 3.10 to 2.40 Å and 1 Si–Si from 3.53 to 2.73 Å.", "It has no moment in this cell, where both spins share an odd number of electrons equally, though a lone vacancy would have at least one unpaired. The crystal's gap in r²SCAN is 1.09 eV, and the vacancy leaves 1.0 holes in the valence band or near it.", "A learned potential (PET-OMat) gave DFT its first guesses. It also pushed the atoms around this vacancy to look for other minima, and the lowest that it reached in that way led DFT to a higher form. From the undistorted crystal, DFT reached the same energy. Also relaxed: Ir3, 0.08 eV higher (its largest move is Si's 0.24 Å); Ir4 from its first guess, 0.18 eV higher (its largest move is Si's 0.26 Å and its highest filled level lies about 0.3 eV above the valence band); Ir1 from a pushed guess, 0.23 eV higher (its largest move is Si's 0.78 Å and its shortest new contact is Si–Si at 2.62 Å); Ir6 from its first guess, 0.41 eV higher; Ir4 from a pushed guess, 0.42 eV higher; Ir2, 0.81 eV higher; Ir6 from a pushed guess, 0.83 eV higher. A further site was relaxed only with that potential, which puts Ir5 higher, though it can misrank them."]}, "run_times": {"this_property": ["The learned potential PET-OMat, relaxations of a supercell with a vacancy (127 atoms, 6 defect positions): 7.4 min on 16 vCPUs (AMD EPYC).", "r²SCAN relaxation in a fixed cell, 17 runs (4 k-points): from 52 s (127 atoms, 6 steps) to 2.2 min (127 atoms, spin-polarised, 5 steps) on 16 vCPUs (AMD EPYC), summing to 26 min.", "r²SCAN single point, 31 runs: from 17 s (64 atoms, 8 k-points) to 3.6 min (127 atoms, 12 k-points, spin-polarised) on 16 vCPUs, summing to 47 min.", "Together these used 21 vCPU-hours.", "Its runs, timed or not, include those on the perfect crystal, but not any shared ones behind its element's energy."]}}